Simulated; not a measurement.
{"formula": "Sc6AsSe3", "space_group": "P2_1/m", "property": "plasma frequency and Fermi velocity", "method": {"name": "r²SCAN", "program": "The DFT code and BoltzTraP2 26.3.1", "known_error": "In our tests on 28 metals, its plasma frequencies missed the measured ones by 13% in the median and were mostly too high, most of all in the magnets Fe and FeSn, at 1.7 and 2.6 times the measured."}, "notes": ["BoltzTraP2 interpolated the bands from 2727 irreducible k-points. The sums over the Fermi surface are at 300 K, without spin–orbit coupling. The plasma frequency is Drude's, unscreened. All electrons are taken to have one mean free path λ, which isn't calculated. Correlations that make electrons heavier are left out."], "caution": "The crystal's structure or ground state is in some doubt; see the notes after the results.", "values": {"plasma_frequency_eV": 1.54, "rms_fermi_velocity_1e5_m_per_s": 2.02, "resistivity_times_mean_free_path_1e-16_ohm_m2": 45.1, "lowest_plasma_frequency_eV": 1.32, "highest_plasma_frequency_eV": 1.73, "resistivity_times_mean_free_path_along_best_axis_1e-16_ohm_m2": 36.2, "resistivity_times_mean_free_path_along_worst_axis_1e-16_ohm_m2": 56.9}, "structure": {"cell": {"a": 11.179, "b": 3.748, "c": 11.321, "beta": 114.77}, "sites": [["Sc", "2e", 0.035, 0.25, 0.368], ["Sc", "2e", 0.1037, 0.25, 0.9341], ["Sc", "2e", 0.2472, 0.25, 0.7411], ["Sc", "2e", 0.4605, 0.25, 0.0923], ["Sc", "2e", 0.5938, 0.25, 0.4498], ["Sc", "2e", 0.7269, 0.25, 0.7909], ["As", "2e", 0.7097, 0.25, 0.0651], ["Se", "2e", 0.0864, 0.25, 0.1624], ["Se", "2e", 0.4732, 0.25, 0.7263], ["Se", "2e", 0.8388, 0.25, 0.4516]], "relaxed_in": "r²SCAN", "starting_structure": "a calculated one from the Alexandria database"}, "ground_state": {"method": "r²SCAN", "program": "dft", "energy_above_hull_meV_per_atom": 88, "magnetic_order": "none"}, "notes_on_the_results": {"notes": ["The plasma frequency is 1.73 eV along b, 1.53 at 11° from [101] and 1.32 at 11° from [10−1], with a root mean square of 1.54. On their own k-mesh, these sums have 0.48 states per eV and atom at the Fermi level.", "The resistivity times λ is 36.2 × 10⁻¹⁶ Ω m² along b, 47.0 at 18° from the normal to the ab plane and 56.9 at 18° from a, with a harmonic mean of 45.1.", "The remaining notes are on the crystal's structure and ground state.", "Started from a learned potential's guess instead, DFT relaxes the crystal into another form, with space group P2_1/m and 21.12 Å³ per atom, which is 10 meV per atom lower, and which the energy above the hull doesn't count."]}, "run_times": {"this_property": ["r²SCAN single point with band energies, 10 runs (20 atoms, 120 k-points): from 25 s (bands at 59 k-points) to 3.0 min (bands at 1,363 k-points) on 16 vCPUs (AMD EPYC), summing to 15 min.", "BoltzTraP2, band interpolation and Boltzmann transport, 5 runs (20 atoms, 9 bands): from 3 s (59 irreducible k-points) to 36 s (2,727 irreducible k-points) on 4 vCPUs (AMD EPYC), summing to 52 s.", "Together these used 4.2 vCPU-hours."]}}